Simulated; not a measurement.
{"reaction": "Ga(NEt2)3 + H2S → Ga(NEt2)2(SH) + HNEt2", "what": "Exchange of NEt2 in tris(diethylamido)gallium with H2S, in the gas", "ligands": {"NEt2": "diethylamido", "SH": "sulfanyl"}, "about": "Each species is calculated as one uncharged molecule in vacuum, in its lowest form found, whatever its form in a real solid, liquid or vapour. Molecules are chosen to fill series, and some have never been made.", "series": ["Exchange of NEt2 in M(NEt2)3 with H2S, in the gas", "Exchange of X in GaX3 with H2S, in the gas", "Exchange of NEt2 in Ga(NEt2)3 with a co-reactant, in the gas"], "method": {"program": "The DFT code, in Gaussian basis sets, with all electrons and scalar relativity (X2C).", "structures": "Shapes, conformers and spins were searched with the learned potential OrbMol-v2. The lowest few of each spin were then relaxed in PBE0-D3(BJ), which also gave the harmonic vibrations. That used x2c-TZVPPall on C and H, and the energies' basis on other atoms.", "energies": "Single points on those structures, each with a search for lower electronic states, in x2c-TZVPPall (quadruple zeta from K on) with added diffuse functions, and with no counterpoise correction. Open shells are unrestricted, and so is a singlet where that lowers it. Each species has the spin that is lowest in ωB97M-V, which is the main method. ωB97M(2) is a double hybrid.", "CCSD(T)": "On restricted Hartree–Fock orbitals, in x2c-TZVPPall, plus MP2's change on going to x2c-QZVPPall with added diffuse functions. Hf to Hg instead have cc-pwCVTZ-PP and cc-pwCVQZ-PP, with core potentials. The valence is correlated, with any shells just under it, and the rest is frozen. It isn't extrapolated to a complete basis.", "thermal_terms": "An ideal gas at 1 bar, of rigid rotors with PBE0-D3(BJ)'s unscaled harmonic vibrations. The entropy of modes under about 100 cm⁻¹ is damped by Grimme's formula. Only one conformer counts, so entropies and free energies of floppy molecules are rough. All the methods share these terms, and the spin–orbit shift.", "charges_and_bond_orders": "Intrinsic charges and spin populations come from the DFT code's own form of intrinsic atomic orbitals, and bond orders are Wiberg–Mayer indices in similar orbitals.", "spin_orbit_coupling": "Only degenerate radicals' first-order lowering is counted, from their PBE0 orbitals, or for a free atom from the DFT code's built-in PBE atom."}, "check_against_measurements": "This reaction counts as unchecked, as the check had too few cases like it. On 30 measured exchange enthalpies (nearly all the mean, per ligand, of replacing all of a centre's halides, methyls or hydrides with HF or water), ωB97M-V is off by a mean of 5 kJ/mol (11%), and passes the marks that were set beforehand.", "check_of_the_search": "Of 139 random reactions that were searched again, with 2.5 times the effort and other random starts, 0 of 263 species and 2 of 32 saddles came out over 4 kJ/mol lower. The largest fall in a barrier was 41 kJ/mol (13%). The reaction enthalpies moved by a mean of 0.1 kJ/mol (0.04%). That leaves out 1 whose repeat hadn't ended.", "products_less_reactants": {"enthalpy_at_298_K_kJ_per_mol": {"ωB97M-V": -59.2, "PBE0-D3(BJ)": -67.2, "r²SCAN-D4": -63.7, "ωB97M(2)": -61.8, "CCSD(T)": -59.5}, "agreement": "The 5 values agree on its sign. They span 8 kJ/mol, or 13% of ωB97M-V's.", "its_parts_kJ_per_mol": {"ωB97M-V electronic energy": -70.0, "spin–orbit shift": 0.0, "PBE0-D3(BJ) zero-point energy": 13.7, "heating to 298 K": -2.9}, "PBE0-D3(BJ)_entropy_at_298_K_J_per_mol_K": 38, "ωB97M-V_Gibbs_energy_at_1_bar_kJ_per_mol": {"298 K": -71, "500 K": -80, "700 K": -89}, "D3(BJ)_dispersion's_part_of_PBE0's_value_kJ_per_mol": 17.3}, "barrier": {"path": "One step, in the reactant's spin, in which one molecule of the co-reactant binds to the centre, and passes a hydrogen to the leaving ligand's donor atom. No other mechanism was searched, and one may be faster. Any complex of the two reactants isn't calculated here. Where a Lewis acid meets a base such as NH3 or H2O, the barrier from their complex can be higher by 100 kJ/mol or more.", "search": "It's the lowest found in 48 tries with the learned potential OrbMol-v2, refined in PBE0-D3(BJ). Only the potential's own saddle, which lies close by, was followed downhill to both sides.", "check_against_measurements": "This kind of step is unchecked, as the check had no such case. A check on 9 measured activation energies (of β-hydride elimination from alkyls of B, Al and Ga, and of the decay of SiH4, Si2H6 and GeH4) missed its marks, as only 5 gave a saddle in PBE0. With ωB97M-V added for such saddles, 9 of the same cases give one, and ωB97M-V is off by a mean of 10 kJ/mol (6.3%), and most on Si2H6, whose saddle lies under its products. Its changes between like molecules are 83% off, and too few are clear for a verdict.", "notes": ["The saddle lies below the separate reactants, which first bind to each other."], "from_the_separate_reactants_to_the_saddle_without_tunnelling": {"enthalpy_at_298_K_kJ_per_mol": {"ωB97M-V": -4.3, "PBE0-D3(BJ)": -15.6, "r²SCAN-D4": -16.8, "ωB97M(2)": -3.0}, "agreement": "The 4 values leave its sign open, as at least one is within 4 kJ/mol of zero. They span 14 kJ/mol, or 320% of ωB97M-V's.", "its_parts_kJ_per_mol": {"ωB97M-V electronic energy": -4.4, "spin–orbit shift": 0.0, "PBE0-D3(BJ) zero-point energy": 4.0, "heating to 298 K": -4.0}, "PBE0-D3(BJ)_entropy_at_298_K_J_per_mol_K": -166, "ωB97M-V_Gibbs_energy_at_1_bar_kJ_per_mol": {"298 K": 45, "500 K": 80, "700 K": 113}, "D3(BJ)_dispersion's_part_of_PBE0's_value_kJ_per_mol": -21.9}, "saddle_in_PBE0-D3(BJ)": {"imaginary_wavenumber_cm⁻¹": 182, "breaking": [{"bond": "S–H", "length_Å": 1.436, "order": 0.74}, {"bond": "Ga–N", "length_Å": 1.899, "order": 0.73}], "forming": [{"bond": "N–H", "length_Å": 1.697, "order": 0.18}, {"bond": "Ga–S", "length_Å": 2.831, "order": 0.26}], "moving_hydrogen's_intrinsic_charge_e": 0.17, "centre's_intrinsic_charge_e": 0.86, "atoms_Å": "Ga 0.000 0.000 0.000; C -2.917 -0.435 -1.152; C -2.858 0.272 0.185; N -1.562 0.849 0.464; C -1.558 1.725 1.617; C -2.158 3.099 1.353; H -2.709 0.259 -1.968; H -3.905 -0.869 -1.311; H -2.186 -1.245 -1.211; H -3.615 1.066 0.190; H -3.163 -0.431 0.982; H -2.098 1.254 2.455; H -0.531 1.855 1.969; H -2.140 3.709 2.259; H -3.195 3.029 1.023; H -1.594 3.619 0.577; C 2.720 0.544 2.219; C 2.738 0.454 0.701; N 1.583 1.048 0.045; C 1.460 2.491 0.187; C 2.594 3.268 -0.461; H 3.596 0.050 2.645; H 2.722 1.578 2.568; H 1.829 0.053 2.620; H 2.777 -0.599 0.414; H 3.658 0.911 0.318; H 0.515 2.786 -0.280; H 1.374 2.796 1.239; H 2.701 2.995 -1.512; H 3.549 3.087 0.035; H 2.396 4.340 -0.404; C 0.369 -3.062 -2.161; C 1.136 -2.432 -1.006; N 0.313 -1.809 0.004; C -0.547 -2.720 0.725; C -0.862 -2.233 2.126; H -0.238 -2.314 -2.674; H -0.294 -3.854 -1.808; H 1.056 -3.503 -2.887; H 1.764 -3.204 -0.535; H 1.831 -1.686 -1.406; H -1.492 -2.931 0.198; H -0.029 -3.686 0.797; H -1.511 -2.940 2.648; H 0.057 -2.114 2.704; H -1.377 -1.270 2.104; S 0.474 0.606 -2.724; H 1.361 0.890 -1.630; H -0.166 1.774 -2.562"}}, "rates": {"method": "Transition-state theory for this one path, with no tunnelling or recrossing, for a free precursor molecule in 100 Pa of the co-reactant. It's capped where the step or its reverse would outrun the collisions of hard spheres 5 Å across. Where the two bind by over about 90 kJ/mol, most of the precursor can be held as their complex, and reacts more slowly than this. It's the forward rate alone, in the high-pressure limit, so a small molecule at a reactor's pressure can be far slower, and a surface far faster. The rates aren't checked against measurements, and an error of 10 kJ/mol changes one 8-fold at 300 °C. The methods share their entropies, whose error can be tenfold too, and isn't in the spread.", "200 °C": {"log10_of_the_rate_per_s": {"ωB97M-V": 1.7, "PBE0-D3(BJ)": 3.0, "r²SCAN-D4": 3.1, "ωB97M(2)": 1.6}, "spread_across_methods_in_powers_of_ten": 1.5, "in_ωB97M-V": {"set_by": "the saddle", "ΔH_kJ_per_mol": -4, "log10_of_the_prefactor_of_exp(−ΔH/RT)_per_s": 1.3}}, "300 °C": {"log10_of_the_rate_per_s": {"ωB97M-V": 1.7, "PBE0-D3(BJ)": 2.7, "r²SCAN-D4": 2.8, "ωB97M(2)": 1.6}, "spread_across_methods_in_powers_of_ten": 1.3, "in_ωB97M-V": {"set_by": "the saddle", "ΔH_kJ_per_mol": -3, "log10_of_the_prefactor_of_exp(−ΔH/RT)_per_s": 1.4}}, "400 °C": {"log10_of_the_rate_per_s": {"ωB97M-V": 1.7, "PBE0-D3(BJ)": 2.6, "r²SCAN-D4": 2.7, "ωB97M(2)": 1.6}, "spread_across_methods_in_powers_of_ten": 1.1, "in_ωB97M-V": {"set_by": "the saddle", "ΔH_kJ_per_mol": -2, "log10_of_the_prefactor_of_exp(−ΔH/RT)_per_s": 1.5}}}, "species": [{"species": "Ga(NEt2)3", "name": "tris(diethylamido)gallium", "formula": "C12H30GaN3", "spin": "singlet", "starts_relaxed": {"by the learned potential": 48, "by DFT, until clearly higher": 2}, "in_PBE0-D3(BJ)": {"bonds_to_the_centre": [{"ligand": "NEt2", "count": 3, "distances_Å": {"Ga–N": 1.827}, "bond_order": 0.91, "relaxed_force_constant_N_per_m": 324, "ligand's_intrinsic_charge_e": -0.29}], "angles_degrees": {"N–Ga–N": [115, 121, 125]}, "centre's_charge_e": {"intrinsic": 0.87, "Bader": 1.65}, "dipole_moment_D": 0.36, "highest_filled_level_eV": -5.63, "orbital_gap_eV": 5.41, "zero_point_energy_kJ_per_mol": 1093.7, "entropy_at_298_K_J_per_mol_K": 658, "strongest_harmonic_infrared_bands_[cm⁻¹,km/mol]": [[1217, 198], [2950, 243], [2975, 225], [3114, 161], [3123, 208]], "atoms_Å": "Ga 0.000 0.000 0.000; C -2.779 -0.200 -1.679; C -2.862 0.324 -0.259; N -1.601 0.856 0.207; C -1.704 1.943 1.153; C -2.203 1.537 2.533; H -2.492 0.599 -2.365; H -3.740 -0.607 -2.002; H -2.038 -0.998 -1.762; H -3.603 1.134 -0.224; H -3.261 -0.469 0.394; H -0.721 2.412 1.258; H -2.371 2.716 0.745; H -2.277 2.404 3.194; H -1.522 0.815 2.991; H -3.192 1.076 2.477; C 0.870 2.823 -1.327; C 1.704 2.350 -0.154; N 1.571 0.933 0.094; C 2.693 0.333 0.779; C 2.855 0.772 2.229; H 1.004 3.894 -1.490; H 1.162 2.297 -2.239; H -0.193 2.640 -1.158; H 1.458 2.961 0.730; H 2.762 2.555 -0.367; H 2.580 -0.754 0.751; H 3.619 0.566 0.231; H 1.965 0.511 2.808; H 3.000 1.851 2.306; H 3.718 0.285 2.690; C 0.639 -2.559 -2.632; C 1.182 -2.264 -1.240; N 0.193 -1.795 -0.296; C -0.787 -2.777 0.105; C -1.296 -2.543 1.515; H 0.216 -1.656 -3.078; H -0.146 -3.318 -2.600; H 1.431 -2.926 -3.289; H 1.658 -3.173 -0.843; H 1.971 -1.511 -1.321; H -1.648 -2.832 -0.581; H -0.312 -3.766 0.061; H -2.043 -3.291 1.790; H -0.473 -2.593 2.231; H -1.765 -1.560 1.607"}}, {"species": "H2S", "name": "hydrogen sulfide", "formula": "H2S", "smiles": "S", "spin": "singlet"}, {"species": "Ga(NEt2)2(SH)", "name": "bis(diethylamido)(sulfanyl)gallium", "formula": "C8H21GaN2S", "spin": "singlet", "starts_relaxed": {"by the learned potential": 80, "by DFT, until clearly higher": 2}, "in_PBE0-D3(BJ)": {"bonds_to_the_centre": [{"ligand": "NEt2", "count": 2, "distances_Å": {"Ga–N": 1.81}, "bond_order": 0.97, "relaxed_force_constant_N_per_m": 371, "ligand's_intrinsic_charge_e": -0.27}, {"ligand": "SH", "count": 1, "distances_Å": {"Ga–S": 2.203}, "bond_order": 1.03, "relaxed_force_constant_N_per_m": 205, "ligand's_intrinsic_charge_e": -0.23}], "angles_degrees": {"N–Ga–N": [125], "N–Ga–S": [115, 120]}, "centre's_charge_e": {"intrinsic": 0.78, "Bader": 1.54}, "dipole_moment_D": 1.97, "highest_filled_level_eV": -5.93, "orbital_gap_eV": 5.56, "zero_point_energy_kJ_per_mol": 754.7, "entropy_at_298_K_J_per_mol_K": 569, "strongest_harmonic_infrared_bands_[cm⁻¹,km/mol]": [[1050, 119], [1229, 164], [1401, 146], [3043, 100], [3119, 193]], "atoms_Å": "Ga 0.000 0.000 0.000; C -0.151 2.637 -2.774; C -0.026 2.598 -1.258; N 0.732 1.468 -0.765; C 2.172 1.623 -0.813; C 2.741 2.436 0.341; H 0.830 2.663 -3.252; H -0.674 1.750 -3.141; H -0.704 3.522 -3.098; H 0.435 3.531 -0.910; H -1.025 2.587 -0.815; H 2.639 0.634 -0.818; H 2.458 2.088 -1.765; H 2.297 3.433 0.383; H 2.541 1.938 1.292; H 3.822 2.556 0.238; C -3.594 1.311 -0.009; C -2.748 0.315 -0.788; N -1.771 -0.380 0.024; C -2.289 -1.497 0.787; C -2.435 -2.779 -0.020; H -4.332 1.789 -0.659; H -2.967 2.090 0.430; H -4.134 0.824 0.805; H -3.407 -0.413 -1.278; H -2.238 0.835 -1.602; H -3.260 -1.226 1.218; H -1.635 -1.682 1.644; H -1.463 -3.109 -0.396; H -3.091 -2.635 -0.881; H -2.857 -3.581 0.590; S 1.439 -1.366 0.959; H 0.547 -2.355 1.119"}}, {"species": "HNEt2", "name": "diethylamine", "formula": "C4H11N", "smiles": "CCNCC", "spin": "singlet"}], "run_times": ["search over shapes, conformers and spins, with the learned potential OrbMol-v2, 4 runs (3 to 46 atoms): 17 to 947 s each on 4 vCPUs (AMD EPYC).", "PBE0-D3(BJ) relaxations and vibrations, in the DFT code, 2 runs (33 to 46 atoms): 417 to 695 s each on 16 vCPUs (AMD EPYC).", "single points in four functionals, with PBE0's charges and bond orders, in the DFT code, 2 runs (33 to 46 atoms): 246 to 351 s each on 16 vCPUs (AMD EPYC).", "PBE0-D3(BJ) relaxations and vibrations, in the DFT code, 2 runs (3 to 16 atoms): 8 to 40 s each on 4 vCPUs (AMD EPYC).", "single points in four functionals, with PBE0's charges and bond orders, in the DFT code, 2 runs (3 to 16 atoms): 10 to 66 s each on 4 vCPUs (AMD EPYC).", "CCSD(T) in a triple-zeta basis, and MP2 in a quadruple-zeta one, in the DFT code, 2 runs (33 to 46 atoms): 51 to 212 s each on one H200.", "CCSD(T) in a triple-zeta basis, and MP2 in a quadruple-zeta one, in the DFT code (3 atoms): 7 s on 4 vCPUs (AMD EPYC).", "CCSD(T) in a triple-zeta basis, and MP2 in a quadruple-zeta one, in the DFT code (16 atoms): 30 s on 16 vCPUs (AMD EPYC).", "search for the saddle point, with the learned potential OrbMol-v2 (49 atoms): 3,049 s on 4 vCPUs (AMD EPYC).", "PBE0-D3(BJ) saddle search and vibrations, in the DFT code (49 atoms): 317 s on 32 vCPUs (AMD EPYC).", "single points in four functionals, with PBE0's charges and bond orders, in the DFT code (49 atoms): 276 s on 32 vCPUs (AMD EPYC)."]}